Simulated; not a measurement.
{"material": "A free film of monoclinic (P2₁/c) HfO2 with (-111) faces, 6 layers of cations thick, in a 2×1 cell, at its crystal's own lattice, bare", "series": ["A free film of monoclinic (P2₁/c) HfO2 with (-111) faces, 6 layers of cations thick, at its crystal's own lattice, bare. What changes is the cell, in which a larger one allows more reconstructions.", "A free film of monoclinic (P2₁/c) HfO2 with (-111) faces, in a 2×1 cell, at its crystal's own lattice, bare. What changes is the thickness.", "A free film of a compound in the phase monoclinic (P2₁/c) with (-111) faces, 6 layers of cations thick, in a 2×1 cell, at its crystal's own lattice, bare. What changes is the compound."], "method": "Plane-wave PAW DFT in VASP 6.6.1, with static nuclei and a 600 eV cutoff, on a neutral periodic film of Hf48O96 with 14 Å of vacuum and a dipole correction. It was cut from the crystal's r²SCAN+rVV10 structure (indexed on a cell of 5.087, 5.183 and 5.249 Å at 90.0°, 99.3° and 90.0°), with a face of 13.386 × 7.262 Å at 63.7°. Energies are on a 1×1 k-mesh that is shifted off Γ. Levels are on a 1×2 one with Γ, which can miss a band's edge, and so are HSE06's energies, as differences from r²SCAN+rVV10's. One-shot HSE06 is HSE06's energy and levels on r²SCAN+rVV10's orbitals, without self-consistency. There is no vibrational energy, substrate or electrode. The learned potential PET-MAD, with an electrostatic term of ours, relaxed 402 arrangements of a face on 1 cut between the layers of cations, with the inside held, and then 14 whole films. With its steps, r²SCAN+rVV10 relaxed 1 structure. No larger cell was searched, and no other phase unless the film fell into it. Every atom was free, with no symmetry. The other functionals' values are single points on that structure and on its crystal's. By our own marks, a film keeps its phase if at most a twentieth of its middle layers' bonds break, as few are new, and as vectors they lie within 0.42 Å of the crystal's on average. A bond that moves by over 1.2 Å counts as broken.", "known_errors": ["r²SCAN+rVV10's bare surface energies, as means over Wulff shapes, against 17 measured on oxides, nearly all by calorimetry on powders: 28% off on average (our mark is 25%), and 7 are too large in size; the changes between them are 79% off (mark 50%), and 37 of 49 go the right way. This missed our marks. The measurements disagree too: monoclinic ZrO2 has 3.45 J/m² by its heat of solution (Radha et al., 2009), and 1.93 by that of adsorbing water (Drazin and Castro, 2015).", "r²SCAN+rVV10's shifts of the outer atoms, against 18 from diffraction on TiO2, Al2O3, MgO and ZnO: 64% off on average (our mark is 40%), and 12 are too large in size; 16 of 18 have the right sign. This missed our marks.", "The crystals' ionisation energies in HSE06, one-shot or self-consistent, against 9 from photoemission on oxides and GaN: 7% off on average (our mark is 10%), and 3 are too large in size; the changes between them are 71% off (mark 50%), and 24 of 27 go the right way. This missed our marks.", "A search with twice the effort, from another seed, found a lower form, by over 0.02 J/m², in 0 of 40 bare films that keep their phase. The largest gain was 0.00 J/m², or 0% of their mean surface energy.", "The records give the forms so found, but a film with no such start may have missed as much.", "In PBEsol, Quantum ESPRESSO's energies for each area differ from VASP's by 1.1% on average, in 82 of our bare films.", "On average over the 348 of our bare HfO2 films that had both, one-shot HSE06 differs from self-consistent HSE06 by 0.3% in the energy for each area, +0.05 eV (+0.6%) in the ionisation energy and +0.13 eV (+2.5%) in the gap.", "Another code, our DFT code, with its own PAW files, puts the polar, antipolar and tetragonal crystals' r²SCAN+rVV10 energies over the monoclinic's within 2.1 meV per cation of VASP's, and within 3.5%."], "thickness_at_the_crystal's_density_nm": 1.88, "r²SCAN+rVV10_phase": "Of the 156 bonds that its middle has as cut, it has broken 0, and it has made 0 new. As vectors they lie 0.02 Å from the crystal's. The coordination there is 6.8. So it keeps its phase.", "energies": {"about": "The film's energy over that of its crystal, for the area of its two faces, so it's their mean.", "surface_energy_J_per_m2": {"r²SCAN+rVV10": 1.505, "r²SCAN": 1.261, "PBEsol": 1.178, "LDA": 1.396, "one-shot HSE06": 1.129, "spread_as_percent_of_the_main_value": 25}, "the_compound's_usual_phase": "monoclinic (P2₁/c)", "the_film's_energy_over_that_phase's_crystal_meV_per_cation": {"r²SCAN+rVV10": 340.9, "r²SCAN": 285.8, "PBEsol": 266.9, "LDA": 316.3, "one-shot HSE06": 255.7}}, "r²SCAN+rVV10_stress": {"about": "The film's stress beyond its crystal's, as the mean of its two faces. It's positive where a face would shrink, and x is along the cell's first axis.", "surface_stress_N_per_m": {"xx": 3.92, "yy": 2.43, "xy": 0.11}}, "levels_eV": {"the_top's_vacuum_over_the_bottom's": {"r²SCAN+rVV10": 0.0, "r²SCAN": 0.0, "PBEsol": 0.0, "LDA": 0.0}, "about_the_edges": "Against the vacuum beside each face. The film's own edges are its last filled and first empty levels, wherever in the film they lie. The crystal's edges are those of the bulk, placed by the mean potential at the middle layers' cations, so they leave out surface states and confinement.", "the_film's_own_edges": {"r²SCAN+rVV10": {"top": {"ionisation_energy": 6.85, "electron_affinity": 2.66}, "bottom": {"ionisation_energy": 6.85, "electron_affinity": 2.66}, "gap": 4.18}, "one-shot HSE06": {"top": {"ionisation_energy": 7.6, "electron_affinity": 2.2}, "bottom": {"ionisation_energy": 7.6, "electron_affinity": 2.2}, "gap": 5.4}}, "the_crystal's_edges": {"r²SCAN+rVV10": {"top": {"ionisation_energy": 7.29, "electron_affinity": 2.73}, "bottom": {"ionisation_energy": 7.29, "electron_affinity": 2.73}, "gap": 4.56}, "one-shot HSE06": {"top": {"ionisation_energy": 8.02, "electron_affinity": 2.27}, "bottom": {"ionisation_energy": 8.02, "electron_affinity": 2.27}, "gap": 5.75}}}, "r²SCAN+rVV10_structure": {"about": "Coordinations are Hoppe's effective ones, with their weighted bond lengths. An anion's charge is Bader's, with its hydrogens'. A face's anions are those down to 1.2 Å under its outer layer of cations.", "space_group_within_0.05_A": "P-1", "its_cut_leaves_two_like_faces": true, "the_crystal": {"coordination": 6.8, "bond_A": 2.125, "bader_charge_e": 2.66, "anions": ["8 O on 3 cations at 2.08 Å, -1.30 e", "8 O on 4 cations at 2.19 Å, -1.35 e"]}, "layers_of_cations_from_the_top": {"coordination": [5.8, 6.8, 6.8, 6.8, 6.8, 5.8], "bond_A": [2.106, 2.125, 2.124, 2.124, 2.125, 2.106], "bader_charge_e": [2.62, 2.66, 2.66, 2.66, 2.66, 2.62]}, "spacings_between_them_A": [3.151, 3.139, 3.14, 3.139, 3.151], "their_changes_from_the_crystal's_percent": [0.5, 0.1, 0.1, 0.1, 0.5], "each_face's_anions_and_any_foreign_ones_inside": {"top": ["2 O on 2 cations at 1.97 Å, -1.21 e", "8 O on 3 cations at 2.13 Å, -1.33 e", "4 O on 4 cations at 2.18 Å, -1.35 e"], "bottom": ["2 O on 2 cations at 1.97 Å, -1.21 e", "8 O on 3 cations at 2.13 Å, -1.33 e", "4 O on 4 cations at 2.18 Å, -1.35 e"]}, "cell_A": [[13.386, 0.0, 0.0], [3.221, 6.509, 0.0], [0.0, 0.0, 32.2]], "fractional_positions": {"O": "0.7381 0.8466 0.7824; 0.2381 0.8466 0.7824; 0.9276 0.9771 0.7688; 0.4276 0.9771 0.7688; 0.1944 0.4906 0.7651; 0.6944 0.4906 0.7651; 0.0445 0.1564 0.7541; 0.5445 0.1564 0.7541; 0.4108 0.5193 0.7459; 0.9108 0.5193 0.7459; 0.7489 0.1631 0.7221; 0.2489 0.1631 0.7221; 0.5260 0.6890 0.7156; 0.0260 0.6890 0.7156; 0.7021 0.8187 0.7049; 0.2021 0.8187 0.7049; 0.8968 0.2299 0.6855; 0.3968 0.2299 0.6855; 0.0762 0.3415 0.6737; 0.5762 0.3415 0.6737; 0.8534 0.8677 0.6666; 0.3534 0.8677 0.6666; 0.6966 0.5140 0.6529; 0.1966 0.5140 0.6529; 0.0571 0.8926 0.6391; 0.5571 0.8926 0.6391; 0.8999 0.5365 0.6260; 0.3999 0.5365 0.6260; 0.6777 0.0650 0.6192; 0.1777 0.0650 0.6192; 0.8587 0.1845 0.6080; 0.3587 0.1845 0.6080; 0.0496 0.5872 0.5873; 0.5496 0.5872 0.5873; 0.2279 0.7123 0.5757; 0.7279 0.7123 0.5757; 0.0074 0.2368 0.5688; 0.5074 0.2368 0.5688; 0.8487 0.8844 0.5559; 0.3487 0.8844 0.5559; 0.7102 0.2590 0.5416; 0.2102 0.2590 0.5416; 0.0516 0.9062 0.5284; 0.5516 0.9062 0.5284; 0.3309 0.4312 0.5220; 0.8309 0.4312 0.5220; 0.0087 0.5563 0.5103; 0.5087 0.5563 0.5103; 0.2024 0.9542 0.4897; 0.7024 0.9542 0.4897; 0.3802 0.0792 0.4780; 0.8802 0.0792 0.4780; 0.1595 0.6042 0.4716; 0.6595 0.6042 0.4716; 0.0009 0.2515 0.4584; 0.5009 0.2515 0.4584; 0.3625 0.6260 0.4441; 0.8625 0.6260 0.4441; 0.2037 0.2737 0.4312; 0.7037 0.2737 0.4312; 0.9832 0.7981 0.4243; 0.4832 0.7981 0.4243; 0.1615 0.9232 0.4127; 0.6615 0.9232 0.4127; 0.8524 0.3260 0.3920; 0.3524 0.3260 0.3920; 0.5334 0.4455 0.3808; 0.0334 0.4455 0.3808; 0.3113 0.9740 0.3740; 0.8113 0.9740 0.3740; 0.1540 0.6180 0.3609; 0.6540 0.6180 0.3609; 0.0145 0.9965 0.3471; 0.5145 0.9965 0.3471; 0.3577 0.6428 0.3334; 0.8577 0.6428 0.3334; 0.1349 0.1689 0.3263; 0.6349 0.1689 0.3263; 0.8143 0.2806 0.3145; 0.3143 0.2806 0.3145; 0.5090 0.6918 0.2951; 0.0090 0.6918 0.2951; 0.6851 0.8215 0.2844; 0.1851 0.8215 0.2844; 0.4622 0.3474 0.2779; 0.9622 0.3474 0.2779; 0.8004 0.9912 0.2541; 0.3004 0.9912 0.2541; 0.6666 0.3540 0.2459; 0.1666 0.3540 0.2459; 0.0167 0.0199 0.2349; 0.5167 0.0199 0.2349; 0.2835 0.5334 0.2313; 0.7835 0.5334 0.2313; 0.4730 0.6638 0.2176; 0.9730 0.6638 0.2176", "Hf": "0.1104 0.8322 0.7547; 0.6104 0.8322 0.7547; 0.8674 0.2756 0.7463; 0.3674 0.2756 0.7463; 0.8419 0.8350 0.7379; 0.3419 0.8350 0.7379; 0.5870 0.3845 0.7374; 0.0870 0.3845 0.7374; 0.7582 0.2000 0.6568; 0.2582 0.2000 0.6568; 0.0171 0.6565 0.6497; 0.5171 0.6565 0.6497; 0.7356 0.7537 0.6435; 0.2356 0.7537 0.6435; 0.9983 0.2026 0.6350; 0.4983 0.2026 0.6350; 0.9089 0.5729 0.5596; 0.4089 0.5729 0.5596; 0.1714 0.0197 0.5513; 0.6714 0.0197 0.5513; 0.8878 0.1229 0.5458; 0.3878 0.1229 0.5458; 0.1497 0.5710 0.5383; 0.6497 0.5710 0.5383; 0.0614 0.9395 0.4617; 0.5614 0.9395 0.4617; 0.3233 0.3875 0.4542; 0.8233 0.3875 0.4542; 0.0397 0.4907 0.4487; 0.5397 0.4907 0.4487; 0.3022 0.9375 0.4404; 0.8022 0.9375 0.4404; 0.2128 0.3079 0.3650; 0.7128 0.3079 0.3650; 0.9755 0.7567 0.3565; 0.4755 0.7567 0.3565; 0.1940 0.8540 0.3503; 0.6940 0.8540 0.3503; 0.4530 0.3104 0.3432; 0.9530 0.3104 0.3432; 0.6241 0.1260 0.2626; 0.1241 0.1260 0.2626; 0.8692 0.6755 0.2621; 0.3692 0.6755 0.2621; 0.8437 0.2349 0.2537; 0.3437 0.2349 0.2537; 0.6007 0.6783 0.2453; 0.1007 0.6783 0.2453"}}, "run_times": ["a crystal's r²SCAN+rVV10 relaxation in VASP, with steps from PET-MAD (12 atoms): 473 s on 16 vCPUs (AMD EPYC).", "a search of the faces with the learned potential PET-MAD, 4 runs (72 to 144 atoms): 205 to 879 s each on 16 vCPUs (AMD EPYC, Intel Xeon).", "a film's r²SCAN+rVV10 relaxation in VASP, with steps from PET-MAD (72 atoms): 1,183 s on 16 vCPUs (AMD EPYC).", "a film's r²SCAN+rVV10 relaxation in VASP, with steps from PET-MAD (144 atoms): 1,886 s on 32 vCPUs (Intel Xeon).", "relaxations with the learned potential PET-MAD (72 atoms): 61 s on 8 vCPUs (AMD EPYC).", "a film's single points in VASP, in r²SCAN+rVV10, r²SCAN, PBEsol and the LDA, with Bader's charges by critic2 (144 atoms): 4,007 s on 32 vCPUs (Intel Xeon).", "a film's one-shot HSE06 single point in VASP, after one in r²SCAN+rVV10 (144 atoms): 2,766 s on 32 vCPUs (AMD EPYC).", "a crystal's single points in VASP, in r²SCAN+rVV10, r²SCAN, PBEsol and the LDA, with Bader's charges by critic2 (24 atoms): 278 s on 8 vCPUs (Intel Xeon).", "a crystal's one-shot HSE06 single point in VASP, after one in r²SCAN+rVV10 (24 atoms): 340 s on 16 vCPUs (Intel Xeon).", "a crystal's single points in VASP, in r²SCAN+rVV10, r²SCAN, PBEsol and the LDA, with Bader's charges by critic2 (12 atoms): 176 s on 16 vCPUs (AMD EPYC).", "a crystal's one-shot HSE06 single point in VASP, after one in r²SCAN+rVV10 (12 atoms): 135 s on 8 vCPUs (AMD EPYC)."]}